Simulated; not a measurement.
{"formula": "KFeP2O7", "space_group": "P2_1/c", "property": "electric field gradients and quadrupole couplings", "method": {"name": "r²SCAN+U (U = 2.5 eV on Fe)", "program": "dft", "known_error": "In our tests on 74 crystals, none a known magnet or with a U, 83 quadrupole couplings lay typically 10% from the measured ones, but small ones can be far off, and in four salts with nearly degenerate d orbitals Fe's Mössbauer splittings were mostly 1.6 to 3 times too large."}, "notes": ["The gradients are for atoms at rest. Vzz is the tensor's principal value of largest size. A coupling is the size of eQVzz/h, for the isotope's tabulated quadrupole moment Q (Stone, IAEA, INDC(NDS)-0833, 2021). A site's number counts its element's sites in the structure's order.", "The gradients are those of the magnetic state, whose order, uneven filling of the orbitals or slight distortion can give a site a gradient or an asymmetry that the structure's symmetry forbids. Where it makes a site's atoms differ, the largest is given. An NQR line leaves out the hyperfine field of that order, which would split it.", "The remaining notes are on the crystal's structure and ground state.", "In our tests on oxides, the gap in r²SCAN with a U missed measured ones by 0.5 eV on average, and was about as often too wide as too narrow.", "r²SCAN+U can choose the wrong magnetic order, or give one to a crystal that really has none."], "structure": {"cell": {"a": 7.361, "b": 10.065, "c": 8.238, "beta": 106.59}, "sites": [["K", "4e", 0.1758, 0.1776, 0.0539], ["Fe", "4e", 0.2355, 0.5993, 0.2607], ["P", "4e", 0.1333, 0.5967, 0.8304], ["P", "4e", 0.4426, 0.6381, 0.6918], ["O", "4e", 0.0025, 0.0065, 0.2218], ["O", "4e", 0.0798, 0.7341, 0.7538], ["O", "4e", 0.1428, 0.5911, 0.0141], ["O", "4e", 0.3206, 0.6074, 0.5144], ["O", "4e", 0.3421, 0.562, 0.8164], ["O", "4e", 0.3588, 0.0808, 0.7677], ["O", "4e", 0.4533, 0.7155, 0.2416]], "relaxed_in": "r²SCAN+U (U = 2.5 eV on Fe)", "starting_structure": "a measured one from the Crystallography Open Database"}, "values": {"sites": {"K": {"Vzz_1e21_V_per_m2": -1.29, "asymmetry": 0.33, "Vzz_axis": "at 85° to its shortest bond (to O)", "isotope": "39K", "quadrupole_coupling_size_MHz": 1.88, "highest_NQR_line_MHz": 0.957}, "Fe": {"Vzz_1e21_V_per_m2": 1.52, "asymmetry": 0.33}, "P1": {"Vzz_1e21_V_per_m2": 5.0, "asymmetry": 0.1}, "P2": {"Vzz_1e21_V_per_m2": 5.19, "asymmetry": 0.1}, "O1": {"Vzz_1e21_V_per_m2": 9.08, "asymmetry": 0.28, "isotope": "17O", "quadrupole_coupling_size_MHz": 5.62, "highest_NQR_line_MHz": 1.66}, "O2": {"Vzz_1e21_V_per_m2": 8.66, "asymmetry": 0.39, "isotope": "17O", "quadrupole_coupling_size_MHz": 5.36, "highest_NQR_line_MHz": 1.56}, "O3": {"Vzz_1e21_V_per_m2": 10.2, "asymmetry": 0.18, "isotope": "17O", "quadrupole_coupling_size_MHz": 6.34, "highest_NQR_line_MHz": 1.89}, "O4": {"Vzz_1e21_V_per_m2": 10.1, "asymmetry": 0.11, "isotope": "17O", "quadrupole_coupling_size_MHz": 6.26, "highest_NQR_line_MHz": 1.87}, "O5": {"Vzz_1e21_V_per_m2": 12.5, "asymmetry": 0.56, "isotope": "17O", "quadrupole_coupling_size_MHz": 7.76, "highest_NQR_line_MHz": 2.21}, "O6": {"Vzz_1e21_V_per_m2": 9.21, "asymmetry": 0.35, "isotope": "17O", "quadrupole_coupling_size_MHz": 5.7, "highest_NQR_line_MHz": 1.67}, "O7": {"Vzz_1e21_V_per_m2": 9.28, "asymmetry": 0.4, "isotope": "17O", "quadrupole_coupling_size_MHz": 5.74, "highest_NQR_line_MHz": 1.67}}}, "ground_state": {"method": "r²SCAN+U", "program": "dft", "energy_above_hull_meV_per_atom": 0, "magnetic_order": "antiferromagnetic"}, "run_times": {"this_property": ["r²SCAN+U single point with electric field gradients (44 atoms, 72 k-points, spin-polarised): 93 s on 16 vCPUs (AMD EPYC)."]}}